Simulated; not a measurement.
{"formula": "CdAl2Br8", "space_group": "C2/m", "property": "band gap", "method": {"name": "HSE06, without phonons or spin–orbit coupling, but for the values that name the coupling", "program": "dft"}, "caution": "The crystal's structure or ground state is in some doubt; see the notes after the results.", "values": {"band_gap_eV": 4.35, "gap_type": "direct", "valence_top_at": "Γ", "conduction_bottom_at": "Γ", "least_direct_gap_eV": 4.35, "band_gap_with_spin_orbit_eV": 4.31}, "structure": {"cell": {"a": 13.517, "b": 8.039, "c": 6.379, "beta": 93.79}, "sites": [["Cd", "2a", 0, 0, 0], ["Al", "4i", 0.1791, 0, 0.6281], ["Br", "4i", 0.1763, 0, 0.2633], ["Br", "4i", 0.3402, 0, 0.7486], ["Br", "8j", 0.0906, 0.2275, 0.75]], "relaxed_in": "r²SCAN+rVV10", "starting_structure": "a calculated one from the Alexandria database"}, "ground_state": {"method": "r²SCAN+rVV10", "program": "dft", "energy_above_hull_meV_per_atom": 7, "band_gap_eV": 3.65, "magnetic_order": "none"}, "notes_on_the_results": {"notes": ["The gap with spin–orbit coupling is HSE06's, less the 0.04 eV that the coupling takes from the gap in r²SCAN on this structure.", "The remaining notes are on the crystal's structure and ground state.", "The crystal's relaxation moved far from the starting structure.", "The crystal lies 7 meV per atom above another structure of this formula, one from the Materials Project in space group Pc."], "on_the_method": {"known_error": "In our tests on ten ionic halides to which it gave 4 to 6 eV, HSE06 was 1.1 to 2.6 eV narrower than the measured band gap."}}, "run_times": {"this_property": ["HSE06 single point with band energies (11 atoms, 18 k-points, bands at 5 k-points): 19 s on 16 vCPUs (Intel Xeon).", "r²SCAN single point, 2 runs (11 atoms): 11 s (30 k-points) and 25 s (120 k-points) on 4 vCPUs (Intel Xeon).", "r²SCAN single point with band energies (11 atoms, 30 k-points, bands at 67 k-points): 7 s on 16 vCPUs (AMD EPYC).", "r²SCAN single point with band energies (11 atoms, 30 k-points, bands at 5 k-points): 7 s on 4 vCPUs (Intel Xeon).", "r²SCAN+SOC single point with band energies (11 atoms, 30 k-points, with a search for the band edges over many further k-points): 10 s on 16 vCPUs (AMD EPYC).", "Together these used 12 vCPU-minutes.", "Of these, the runs added for a study of the band edges with spin–orbit coupling (methods run: r²SCAN, r²SCAN+SOC) used 7.4 vCPU-minutes.", "A calculation may also rest on runs that weren't added for it."]}}